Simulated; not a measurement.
{"formula": "Cu2MgSnTe4", "space_group": "P-42m", "property": "lattice thermal conductivity", "of": {"temperature_K": 600}, "method": {"name": "the phonons' Boltzmann equation with three-phonon, four-phonon and isotope scattering but none by electrons, and wave-like tunnelling between branches, on forces from r²SCAN+rVV10", "program": "The DFT code, phono3py 4.13 and FourPhonon 1.3, with our own scripts for the force constants", "known_error": "In our tests near 300 K, some in PBEsol, crystals that were too anharmonic for this method or had imaginary modes came out at 0.3 to 4 times the measured value."}, "notes": ["The crystal is taken as perfectly ordered, and any mixing of its elements on one kind of site, as in a solid solution, would usually lower the conductivity, and greatly if their masses differ widely.", "The supercells' electrons are smeared by 0.2 eV, which weakens any anomaly that comes from the Fermi surface.", "Wavevectors q are in the reciprocal axes of the conventional cell.", "The values leave out spin–orbit coupling.", "The remaining notes are on the crystal's structure and ground state.", "r²SCAN+rVV10 puts Cu's and Ag's filled d levels too high, so such a compound's gap is typically 0.6 to 1.1 eV too narrow, and can close."], "caution": "Some of these results are doubtful; see the notes after them.", "values": {"conductivity_W_per_m_K": null}, "structure": {"cell": {"a": 6.187, "c": 6.165}, "sites": [["Cu", "2e", 0.5, 0, 0], ["Mg", "1b", 0.5, 0.5, 0.5], ["Sn", "1c", 0, 0, 0.5], ["Te", "4n", 0.2534, 0.2534, 0.2196]], "relaxed_in": "r²SCAN+rVV10", "starting_structure": "a calculated one from the Open Quantum Materials Database"}, "ground_state": {"method": "r²SCAN+rVV10", "program": "dft", "energy_above_hull_meV_per_atom": 35, "magnetic_order": "none"}, "notes_on_the_results": {"notes": ["The conductivity isn't settled, since in displacements as large as thermal motion's at 600 K the cubic forces are 32.6% of the harmonic ones, and we trust force constants of the lattice at rest only up to 30%. Its phonons' widths are on average 4.3% of their frequencies. The fitted force constants give no imaginary phonon.", "The solution itself came to 2.95 W/(m K), as a mean over directions. That and the figures below may be far off, and count as no values. In our tests, crystals that were too anharmonic mostly came out at 0.4 to 0.9 times their measured conductivities, but CuI at 4 times. The force constants were fitted to the forces in 140 randomly displaced supercells, without the long-range forces of Born charges, which need a gap.", "By direction, the solution came to 3.14 W/(m K) in the plane of a and b, and 2.57 along c.", "In r²SCAN+rVV10 the crystal has no gap, or one of under 0.1 eV. Heat that electrons carry, which is most of a good metal's, is left out, and so is their scattering of phonons. In our test, InAs, InSb and black phosphorus, whose calculated gaps are under 0.1 eV, came within 13% of their measured conductivities. Cu, TiC and θ-TaN came within 15% of the lattice's part in published calculations that have that scattering, but W was 4 times as high. Al was about 2 to 3.5 times as high as published even without it. TiN, HfN, TaC and NbC, which were checked for their high values, were 4 to 9 times as high as published lattice parts.", "The heat capacity is 1.39 MJ/(m³ K). In displacements as large as classical thermal motion's, the cubic forces are 33% of the harmonic ones. The strongest bonds set that figure, which says little of a loosely held atom. Over all the modes, most of which carry little heat, the phonons' widths are on average 4.3% of their frequencies, and would be 1.6% without four-phonon scattering. Four-phonon collisions make 31% of the scattering of those that carry the heat.", "Half of the heat is carried by phonons below 32 cm⁻¹, and nine tenths below 67, in a spectrum that reaches 290 and whose widest gap runs from 183 to 248. Half is carried by free paths of over 44 nm, in modes that hold 1.0% of the heat capacity. Half is carried by phonons that are faster than 1.7 km/s, and half by those that live longer than 24 ps. These medians follow whichever modes still carry the heat, so more scattering can raise them.", "By frequency, 31% of the heat is carried below 20 cm⁻¹, and from there, in steps of 10 cm⁻¹, the shares are 18, 21, 9, 7, 5, 2 and 2%, with 5% above 90. By branch, counted from the lowest at each wavevector, the first 6 carry 27, 29, 20, 2, 2 and 3%, and the other 18 together 15%.", "These are the 8 modes with the largest shares of the heat on this mesh of 1,331 wavevectors, each with its number of equivalent wavevectors, its frequency, speed and lifetime, and their joint share: branch 3 at q = (1/11, 0, 0), ×4, 17 cm⁻¹, 3.4 km/s, 93 ps, 3.7%; branch 2 at q = (1/11, 0, 0), ×4, 11 cm⁻¹, 2.1 km/s, 220 ps, 3.4%; branch 3 at q = (1/11, 0, 1/11), ×8, 26 cm⁻¹, 3.5 km/s, 43 ps, 3.1%; branch 2 at q = (1/11, 0, 1/11), ×8, 15 cm⁻¹, 2.1 km/s, 110 ps, 2.8%; branch 1 at q = (1/11, 0, 0), ×4, 10 cm⁻¹, 2.0 km/s, 190 ps, 2.7%; branch 3 at q = (0, 0, 1/11), ×2, 17 cm⁻¹, 3.5 km/s, 110 ps, 2.3%; branch 1 at q = (1/11, 0, 1/11), ×8, 10 cm⁻¹, 1.4 km/s, 190 ps, 2.3%; branch 2 at q = (1/11, 1/11, 1/11), ×8, 14 cm⁻¹, 1.6 km/s, 120 ps, 1.7%. The modes nearest Γ also stand for the longer waves that the mesh misses, so their shares, and those of the lowest frequencies, depend on the mesh. The four-phonon rates are sampled at random, so the lifetime and share of a mode that is scattered mostly that way can be far off.", "It would be 52% higher without four-phonon scattering, 1% higher with one isotope of each element, and 1% lower by relaxation times, which treat every collision as resisting the flow. Tunnelling between modes gives 4% of it, or 0.10 W/(m K), which is left out of the shares of the heat above. Our own correction for the longest sound waves, which phono3py's mesh samples poorly, gives 12% of the conductivity. In grains of 100 nm, whose walls scatter every phonon, it is 1.84 W/(m K), or 62% as much. That includes 0.10 W/(m K) of tunnelling, which was calculated again with the walls' scattering added to the modes' widths. Of the heat in those grains, tunnelling aside, half is carried below 39 cm⁻¹ and nine tenths below 79, and the lowest three branches carry 64%. With tunnelling, the conductivity within such a grain is 1.97 W/(m K) along a, 1.97 along b and 1.58 along c. Tunnelling isn't calculated again for the mean values without four-phonon scattering and with one isotope of each element, but is held at 0.10 W/(m K).", "By the fitted force constants, the lowest optical mode at Γ is 48 cm⁻¹, with 70% of its kinetic energy on Te and 21% on Sn; and the lowest mode of the waves that double the cell, at A, is 31 cm⁻¹, moving the atoms mostly perpendicular to c, with 64% of its kinetic energy on Te and 36% on Cu. Under 40 cm⁻¹ the fit can be off by tens of cm⁻¹, and can hide a weak instability. A mode can be low because its atoms are heavy, so these shares needn't show which atom is held most loosely.", "At 600 K its phonons are strongly damped. Heat then also shifts their frequencies, which is left out, and can change the value by a third or more.", "A separate calculation of its harmonic spectrum, by frozen waves, found no imaginary mode at its own wavevectors."]}, "run_times": {"this_property": ["Drawing of randomly displaced supercells: 1 s on 4 vCPUs (AMD EPYC).", "r²SCAN+rVV10 single point, 144 runs: from 11 s (24 atoms, 24 k-points) to 82 s (40 atoms, 48 k-points) on 16 vCPUs, summing to 66 min.", "phono3py and FourPhonon, phonon Boltzmann transport with three-phonon scattering and randomly sampled four-phonon processes, after a fit of force constants to given forces (8 atoms, 1,331 three-phonon q-points): 2.5 min on 16 vCPUs (AMD EPYC).", "Together these used 18 vCPU-hours."]}}